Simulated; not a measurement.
{"formula": "KLi3PbO4", "space_group": "P-1", "property": "effective masses", "method": {"name": "r²SCAN without spin–orbit coupling or phonons, as the bare bands' conductivity masses, averaged over each edge's carriers at 300 K", "program": "The DFT code and BoltzTraP2 26.3.1", "known_error": "We have no test on bands as narrow as its holes', whose masses depend strongly on the functional, and whose real carriers often hop as small polarons, while in our tests the electrons' masses of 12 semiconductors were 8% off HSE06's."}, "notes": ["A carrier's mass is the harmonic mean over directions.", "The distance to the next band is the least at one k-point, among the states within 0.1 eV of the edge.", "Coordinates of k are in the reciprocal axes of the conventional cell.", "The remaining notes are on the crystal's structure and ground state.", "The gap in r²SCAN is typically 20 to 30% too narrow, by our tests."], "caution": "Some of these results are doubtful; see the notes after them.", "values": {"electron_mass_mₑ": 0.55, "electron_masses_by_direction_mₑ": {"at 21° from [1−10]": 0.48, "at 17° from [01−1]": 0.57, "at 14° from [111]": 0.61}, "electron_density_of_states_mass_mₑ": 0.53, "effective_density_of_conduction_states_at_300_K_per_cm3": 9.8e+18, "conduction_bottom_at": "Γ", "distance_to_the_next_conduction_band_eV": 1.34, "hole_mass_mₑ": 5.2, "hole_masses_by_direction_mₑ": {"at 7° from [110]": 2.3, "at 16° from [01−1]": 12, "at 19° from [1−1−1]": 18}, "hole_density_of_states_mass_mₑ": 11, "effective_density_of_valence_states_at_300_K_per_cm3": 8.6e+20, "valence_top_at": "near k = (0.14, −0.14, 0.27)", "distance_to_the_next_valence_band_eV": 0.01}, "structure": {"cell": {"a": 5.934, "b": 5.919, "c": 6.942, "alpha": 71.9, "beta": 73.08, "gamma": 88.25}, "sites": [["K", "2i", 0.011, 0.4888, 0.25], ["Li", "2i", 0.1279, 0.0514, 0.0927], ["Li", "2i", 0.1644, 0.0661, 0.5531], ["Li", "2i", 0.4607, 0.6834, 0.8452], ["Pb", "2i", 0.4936, 0.2435, 0.7037], ["O", "2i", 0.1719, 0.8807, 0.3657], ["O", "2i", 0.2328, 0.9397, 0.8327], ["O", "2i", 0.3281, 0.3446, 0.9702], ["O", "2i", 0.3615, 0.3622, 0.4353]], "relaxed_in": "r²SCAN", "starting_structure": "a measured one from the Crystallography Open Database"}, "ground_state": {"method": "r²SCAN", "program": "dft", "energy_above_hull_meV_per_atom": 0, "magnetic_order": "none"}, "notes_on_the_results": {"notes": ["HSE06 puts the valence top at zone-boundary point k = (0.5, 0, 0.5), so the holes' masses may differ from these."]}, "run_times": {"this_property": ["r²SCAN single point with band energies, 5 runs (18 atoms, 48 k-points): from 11 s (bands at 270 k-points) to 18 s (bands at 320 k-points) on 16 vCPUs (AMD EPYC), summing to 68 s.", "r²SCAN single point with band energies (18 atoms, 48 k-points, bands at 1 k-point): 12 s on 4 vCPUs (AMD EPYC).", "BoltzTraP2, band interpolation and Boltzmann transport (18 atoms, 7 bands, 660 irreducible k-points): 9 s on 4 vCPUs (AMD EPYC).", "Together these used 20 vCPU-minutes."]}}